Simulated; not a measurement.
{"formula": "Ca2Pd4AuSb3", "space_group": "P-4m2", "property": "relaxed structure and formation energy", "method": {"name": "r²SCAN", "program": "dft", "known_error": "On compounds other than oxides and halides in our tests, it missed measured formation enthalpies by 0.06 eV per atom and volumes by 1.6% on average. Its competing phases and elements may have used any of our builds. Put on one zero, their energies agreed within 0.13 meV per atom in nine of ten, but about one magnetic run in fifty ended in another state."}, "notes": ["A learned potential took the relaxation's first steps, and DFT finished it. No distortion of lower symmetry was looked for, except any that an order of spins or orbitals brings, so the crystal may be unstable against one.", "The values with spin–orbit coupling rest on a further run, with no atom moved. All the others leave it out.", "The hull is built from a list of measured and predicted phases of these elements, in the same method. Most of those were relaxed by a learned potential and then loosely by DFT, which in a few left the potential's cell as it was.", "In our tests the cohesive energies of 22 transition metals missed by 0.4 eV per atom on average, and a compound carries its elements' errors in proportion.", "The states at the Fermi level are averaged over about 0.1 eV.", "A label such as Pd1 counts that element's sites, in the structure's order.", "Our list of phases has no other structure of this formula, so none was compared."], "values": {"formation_energy_eV_per_atom": -0.716, "energy_above_hull_meV_per_atom": 49, "cohesive_energy_eV_per_atom": 3.88, "band_gap_eV": 0.0, "states_at_fermi_level_per_eV_per_atom": 0.5, "unenhanced_sommerfeld_coefficient_mJ_per_K2_per_mol_of_atoms": 1.17, "density_g_per_cm3": 8.14, "volume_Å3_per_atom": 21.79, "magnetic_order": "none", "formation_energy_with_spin_orbit_eV_per_atom": -0.711, "band_gap_with_spin_orbit_eV": 0.0, "states_at_fermi_level_with_spin_orbit_per_eV_per_atom": 0.5, "dimensions_of_bonding": 3, "is_polar": false, "nearest_neighbours_Å": {"Pd–Sb": 2.54, "Pd–Au": 2.69, "Ca–Pd": 3.36}, "neighbours": {"Ca": "8 Pd (4 at 3.36 and 4 at 3.58 Å), 6 Sb (4 at 3.42 and 2 at 3.51 Å) and 2 Au at 3.51 Å", "Pd1 and Pd2": "4 Sb at 2.66 Å, 4 Pd at 3.14 Å and 4 Ca at 3.58 Å", "Pd3": "3 Sb (1 at 2.54 and 2 at 2.69 Å), 2 Au at 2.69 Å and 4 Ca at 3.36 Å", "Au": "4 Pd at 2.69 Å, 4 Sb at 3.14 Å and 4 Ca at 3.51 Å [distorted cuboctahedron]", "Sb1": "4 Pd at 2.69 Å, 4 Au at 3.14 Å and 4 Ca at 3.51 Å [distorted cuboctahedron]", "Sb2": "5 Pd (1 at 2.54 and 4 at 2.66 Å) and 4 Ca at 3.42 Å"}, "lowest_mixture_of_other_formulas": [{"formula": "CaPd3Sb2", "space_group": "C2/m", "share_of_atoms": 0.733, "formation_energy_eV_per_atom": -0.744, "structure_is_from": "Alexandria"}, {"formula": "Ca2Au7", "space_group": "Cmcm", "share_of_atoms": 0.1, "formation_energy_eV_per_atom": -0.571, "structure_is_by_analogy": true}, {"formula": "CaPdSb", "space_group": "Pnma", "share_of_atoms": 0.1, "formation_energy_eV_per_atom": -1.014, "structure_is_from": "the Materials Project"}, {"formula": "CaAuSb", "space_group": "P6_3mc", "share_of_atoms": 0.067, "formation_energy_eV_per_atom": -0.924, "structure_is_from": "OQMD"}], "energy_above_that_mixture_meV_per_atom": 49}, "structure": {"cell": {"a": 4.443, "c": 11.04}, "sites": [["Ca", "2g", 0, 0.5, 0.2538], ["Pd", "1a", 0, 0, 0], ["Pd", "1b", 0.5, 0.5, 0], ["Pd", "2g", 0, 0.5, 0.6378], ["Au", "1c", 0.5, 0.5, 0.5], ["Sb", "1d", 0, 0, 0.5], ["Sb", "2g", 0, 0.5, 0.868]], "relaxed_in": "r²SCAN", "before_relaxation": {"source": "a calculated one from the Alexandria database", "space_group": "P-4m2", "cell": {"a": 4.505, "c": 10.991}, "sites": [["Ca", "2g", 0, 0.5, 0.2531], ["Pd", "1a", 0, 0, 0], ["Pd", "1b", 0.5, 0.5, 0], ["Pd", "2g", 0, 0.5, 0.6377], ["Au", "1c", 0.5, 0.5, 0.5], ["Sb", "1d", 0, 0, 0.5], ["Sb", "2g", 0, 0.5, 0.8699]]}}, "notes_on_the_results": {"notes": ["The formation energy is relative to fcc Ca, fcc Pd (ferromagnetic in r²SCAN, unlike the real metal; the moments lower that metal by about 10 meV per Pd atom), fcc Au and rhombohedral Sb.", "No lower state came from starting with parallel or opposed spins."]}, "run_times": {"relaxation_and_ground_state": ["The learned potential PET-MAD, first guess at the structure, which DFT may not use (10 atoms): 9 s on 4 vCPUs (AMD EPYC).", "r²SCAN single point, 8 runs: from 9 s (10 atoms, 144 k-points, light settings) to 1.7 min (20 atoms, 72 k-points, spin-polarised, light settings) on 4 vCPUs, summing to 3.6 min.", "r²SCAN single point, 2 runs (20 atoms, 72 k-points, spin-polarised, light settings): 15 to 48 s each on 16 vCPUs.", "r²SCAN relaxation (10 atoms, 196 k-points, 10 steps): 11 s on 16 vCPUs (AMD EPYC).", "r²SCAN single point with band energies (10 atoms, 196 k-points, bands at 121 k-points): 24 s on 16 vCPUs (Intel Xeon).", "r²SCAN single point with density of states (10 atoms, 147 k-points, 1,176-point k-mesh for the density of states): 18 s on 16 vCPUs (AMD EPYC).", "r²SCAN+SOC single point with density of states (10 atoms, 147 k-points, 1,176-point k-mesh for the density of states): 31 s on 16 vCPUs (AMD EPYC).", "Together these used 54 vCPU-minutes."]}}